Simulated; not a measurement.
{"formula": "ZnHfN2", "space_group": "I4_1/amd", "property": "Seebeck coefficient against doping and temperature", "of": {"carriers": "electrons"}, "method": {"name": "Boltzmann equation at a constant relaxation time, on HSE06's bands with spin–orbit coupling", "program": "The DFT code and BoltzTraP2 26.3.1", "known_error": "In our only tests with gaps over 1 eV in r²SCAN, on three oxides and TiCoSb, whose gaps reach 2.2 eV, it fell short of all 14 measured coefficients, typically by a third. Our tests had bands that were fitted to HSE06's levels at fewer k-points."}, "notes": ["Each mass is that of one parabolic band with as many electrons and the same conductivity or Seebeck coefficient.", "The values without an axis are for grains of all orientations side by side.", "While one sign of carrier conducts, the coefficient depends on how the relaxation time changes with energy, and not on its length. The second set of values has scattering in proportion to the density of states, which in doped crystals missed measurements by more, nearly always falling short, and sometimes had the wrong sign.", "Doping only moves the Fermi level in the static crystal's bands, which is crude at 10²¹ per cm³. Phonon drag and polarons are left out, and whether the crystal can be so doped or so heated isn't calculated.", "The remaining notes are on the crystal's structure and ground state.", "The gap in r²SCAN is typically 20 to 30% too narrow, by our tests."], "caution": "Some of these results are doubtful; see the notes after them.", "values": {"net_doping_per_cm3": [1e+18, 1e+19, 1e+20, 1e+21], "seebeck_coefficient_microvolt_per_K": {"300 K": [-401, -212, -79, null], "600 K": [-504, -309, -141, null], "900 K": [-566, -370, -188, -72]}, "seebeck_coefficient_with_scattering_by_density_of_states_microvolt_per_K": {"300 K": [-352, -165, -42, null], "600 K": [-442, -248, -88, null], "900 K": [-498, -302, -126, 6]}, "seebeck_coefficient_by_axis_microvolt_per_K": {"a": {"300 K": [-400, -210, -74, null], "600 K": [-498, -303, -134, null], "900 K": [-559, -363, -182, -72]}, "c": {"300 K": [-418, -232, -113, null], "600 K": [-551, -356, -177, null], "900 K": [-610, -413, -220, -72]}}, "conductivity_over_relaxation_time_1e18_per_ohm_m_s": {"300 K": [0.075, 0.74, 7.2, null], "600 K": [0.073, 0.73, 7.2, null], "900 K": [0.071, 0.71, 6.9, 51]}, "conductivity_over_relaxation_time_by_axis_1e18_per_ohm_m_s": {"a": {"300 K": [0.1, 1.0, 9.5, null], "600 K": [0.098, 0.97, 9.2, null], "900 K": [0.092, 0.91, 8.7, 61]}, "c": {"300 K": [0.019, 0.19, 2.8, null], "600 K": [0.024, 0.25, 3.1, null], "900 K": [0.029, 0.3, 3.3, 32]}}, "fermi_level_above_the_conduction_band_bottom_eV": {"300 K": [-0.05, 0.02, 0.15, null], "600 K": [-0.17, -0.04, 0.13, null], "900 K": [-0.3, -0.12, 0.1, 0.49]}, "conductivity_mass_in_electron_masses": {"300 K": [0.38, 0.38, 0.39, null], "600 K": [0.39, 0.39, 0.39, null], "900 K": [0.4, 0.4, 0.41, 0.55]}, "seebeck_mass_in_electron_masses": {"300 K": [0.49, 0.49, 0.59, null], "600 K": [0.54, 0.55, 0.6, null], "900 K": [0.59, 0.59, 0.62, 0.83]}, "highest_power_factor_over_relaxation_time_1e10_W_per_m_K2_s": {"300 K": 4.5, "600 K": 15, "900 K": 27}, "doping_at_that_power_factor_per_cm3": {"300 K": 1e+20, "600 K": 2e+20, "900 K": 3e+20}, "seebeck_coefficient_at_that_power_factor_microvolt_per_K": {"300 K": -74, "600 K": -112, "900 K": -123}, "with_a_coefficient_of_at_least_100_microvolt_per_K": {"highest_power_factor_over_relaxation_time_1e10_W_per_m_K2_s": {"300 K": 4.3}, "doping_at_that_power_factor_per_cm3": {"300 K": 6e+19}, "seebeck_coefficient_at_that_power_factor_microvolt_per_K": {"300 K": -100}}, "gap_of_these_bands_eV": 2.14}, "structure": {"origin_choice": 2, "cell": {"a": 4.351, "c": 9.585}, "sites": [["Zn", "4a", 0, 0.75, 0.125], ["Hf", "4b", 0, 0.25, 0.375], ["N", "8e", 0, 0.25, 0.1445]], "relaxed_in": "r²SCAN", "starting_structure": "a calculated one from the Alexandria database"}, "ground_state": {"method": "r²SCAN", "program": "dft", "energy_above_hull_meV_per_atom": 64, "magnetic_order": "none"}, "notes_on_the_results": {"notes": ["HSE06's levels were calculated at every k-point. A rough fit to them, from r²SCAN's bands, served only to choose the first of those k-points.", "The bands have a gap of 2.14 eV, against a gap of 1.48 eV in r²SCAN with spin–orbit coupling.", "Within 0.3 eV of their bottom, the conduction bands have minima at Γ (one valley) and at Γ (one valley, 0.12 eV higher).", "The sums count the calculated bands' states within 1.2 eV of the band edges, with BoltzTraP2's limit on the Fermi function's argument (fd._FD_XMAX) set to 60. For the second set, our script finds the mean squared velocity at each energy in bins of 0.005 meV, on up to eight randomly shifted k-meshes.", "BoltzTraP2 interpolated the bands from 195 k-points that symmetry leaves distinct, and misses further points near the edges by about 1 meV. As a check, the sums were repeated with those further points in the interpolation, with other random shifts. That changes the given tables of Seebeck coefficients and conductivities by 1% or less, with a coefficient's size taken as at least 86 μV/K and at most 500.", "A null Seebeck coefficient at one doping is where the Fermi level would lie over 0.5 eV beyond the gap, which wasn't calculated.", "The highest power factor is sought among the dopings of 10¹⁷ to 10²¹ per cm³ that give the coefficient the carriers' own sign, and leave the Fermi level within 0.5 eV of the gap. At 300 K its coefficient is under 100 μV/K in size, so the carriers' own conduction of heat would leave a poor thermoelectric.", "The remaining notes are on the crystal's structure and ground state.", "The crystal lies 64 meV per atom above another structure of this formula, one from the Materials Project in space group P3m1."]}, "run_times": {"this_property": ["r²SCAN+SOC single point with band energies, 3 runs (8 atoms, 128 k-points): from 7 s (bands at 48 k-points) to 10 s (bands at 75 k-points) on 16 vCPUs (AMD EPYC), summing to 26 s.", "r²SCAN+SOC single point with band energies, 3 runs (8 atoms, 128 k-points): from 12 s (bands at 18 k-points) to 14 s (bands at 12 k-points) on 4 vCPUs (AMD EPYC), summing to 39 s.", "Gaussian-process model of a hybrid's correction to the bands, 4 runs: 1 s each on 4 vCPUs (Intel Xeon), summing to 4 s.", "HSE06+SOC single point with band energies, 3 runs (8 atoms, 75 k-points, light settings): from 42 s (bands at 12 k-points) to 56 s (bands at 18 k-points) on 16 vCPUs (AMD EPYC), summing to 2.4 min.", "HSE06+SOC single point with band energies, 2 runs (8 atoms, 75 k-points, light settings): 2.5 min (bands at 118 k-points) and 4.2 min (bands at 117 k-points) on 16 vCPUs (Intel Xeon).", "BoltzTraP2, band interpolation and Boltzmann transport, 2 runs (8 atoms, 7 bands): 18 s (195 irreducible k-points) and 18 s (235 irreducible k-points) on 4 vCPUs (Intel Xeon).", "BoltzTraP2, band interpolation and search for valleys (8 atoms, 7 bands, 195 irreducible k-points): 3 s on 4 vCPUs (Intel Xeon).", "Together these used 2.6 vCPU-hours."]}}